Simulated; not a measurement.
{"formula": "LiOsO3", "space_group": "R3c", "property": "electric field gradients and quadrupole couplings", "method": {"name": "r²SCAN", "program": "dft", "known_error": "These runs use the DFT code's usual PAW data, as the ground state did."}, "notes": ["The gradients are for atoms at rest. Vzz is the tensor's principal value of largest size. A coupling is the size of eQVzz/h, for the isotope's tabulated quadrupole moment Q (Stone, IAEA, INDC(NDS)-0833, 2021).", "Spin–orbit coupling is left out, which can move the gradients at and beside Os. In our tests it moved some heavy elements' by next to nothing, and Bi's in Bi₂Se₃ by over half.", "We haven't compared a gradient at Os with measurement, so the known error doesn't cover it.", "The gradients are those of the magnetic state, whose order, uneven filling of the orbitals or slight distortion can give a site a gradient or an asymmetry that the structure's symmetry forbids. Where it makes a site's atoms differ, the largest is given. An NQR line leaves out the hyperfine field of that order, which would split it.", "The gradient at Os depends on how its open d shell is filled, which spin–orbit coupling, left out here, can change. In our tests on four salts of Fe with nearly degenerate d orbitals, the splittings were mostly 1.6 to 3 times too large.", "The remaining notes are on the crystal's structure and ground state.", "With spin–orbit coupling a gap in r²SCAN is usually too narrow, so it needn't be nearer the real one than the gap without.", "The magnetic orders were compared without spin–orbit coupling, which is strong on Os, and can change which is lowest.", "r²SCAN can choose the wrong magnetic order, or give one to a crystal that really has none."], "caution": "The crystal's structure or ground state is in some doubt; see the notes after the results.", "structure": {"cell": {"a": 5.043, "c": 13.32}, "sites": [["Li", "6a", 0, 0, 0], ["Os", "6a", 0, 0, 0.2147], ["O", "18b", 0.0393, 0.3379, 0.2949]], "relaxed_in": "r²SCAN", "starting_structure": "a calculated one from the Materials Project"}, "values": {"sites": {"Li": {"Vzz_1e21_V_per_m2": 0.139, "asymmetry": 0.0, "isotope": "7Li", "quadrupole_coupling_size_MHz": 0.135, "highest_NQR_line_MHz": 0.067}, "Os": {"Vzz_1e21_V_per_m2": 1.59, "asymmetry": 0.0, "Vzz_axis": "along c", "isotope": "189Os", "quadrupole_coupling_size_MHz": 33.0, "highest_NQR_line_MHz": 16.5}, "O": {"Vzz_1e21_V_per_m2": 8.49, "asymmetry": 0.21, "isotope": "17O", "quadrupole_coupling_size_MHz": 5.25, "highest_NQR_line_MHz": 1.56}}}, "ground_state": {"method": "r²SCAN", "program": "dft", "energy_above_hull_meV_per_atom": 0, "magnetic_order": "antiferromagnetic"}, "notes_on_the_results": {"notes": ["By Löwdin's projections in the DFT code, Os's d orbitals hold 5.76 electrons, and dxy + dx²−y² − (dxz + dyz)/2 − dz² is 0.00, with z along the axis of Vzz. These counts move charge from anions to cations, so they compare only between sites with like neighbours, and to about 0.03 electron. A positive imbalance makes Vzz more positive, but uneven p orbitals, which aren't counted, often outweigh it.", "The remaining notes are on the crystal's structure and ground state.", "Without a U, the gap in r²SCAN of a compound with moments on an open d shell can be several times too narrow."]}, "run_times": {"this_property": ["r²SCAN single point with electric field gradients (10 atoms, 432 k-points, spin-polarised): 31 s on 4 vCPUs (Intel Xeon).", "r²SCAN single point (10 atoms, 432 k-points, spin-polarised): 48 s on 4 vCPUs (AMD EPYC).", "Together these used 5.3 vCPU-minutes."]}}